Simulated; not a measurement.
{"formula": "Mg2ZnO3", "space_group": "Cc", "property": "elastic stiffness", "method": {"name": "r²SCAN, from the stresses under strains of about 1% with the atoms relaxed, at 0 K", "program": "dft", "known_error": "In our tests of r²SCAN on semiconductors and insulators without moments, the bulk modulus was typically 6% from the measured one (167 crystals), and the shear modulus 4%, mostly too high (57)."}, "notes": ["The constants are the independent ones, in Voigt's notation, with x along a and y in the plane of a and b.", "The first three moduli are a polycrystal's, as Hill's means of Reuss's and Voigt's bounds, and they give the sound speeds and the Debye temperature. The hydrostatic bulk modulus is a single crystal's, in the limit of zero pressure. The minimum conductivity is Cahill's estimate of what vibrations alone would carry in the same solid fully disordered, at high temperature, and isn't the crystal's.", "An elastically stable crystal can still have unstable vibrations.", "The remaining notes are on the crystal's structure and ground state.", "The gap in r²SCAN is typically 20 to 30% too narrow, by our tests."], "caution": "Some of these results are doubtful; see the notes after them.", "structure": {"cell": {"a": 5.581, "b": 9.655, "c": 5.591, "beta": 109.63}, "sites": [["Mg", "4a", 0, 0.0829, 0], ["Mg", "4a", 0.0025, 0.251, 0.5004], ["Zn", "4a", 0.0031, 0.416, 0.0025], ["O", "4a", 0.3751, 0.0837, 0.1251], ["O", "4a", 0.3763, 0.2515, 0.6271], ["O", "4a", 0.3798, 0.4159, 0.1264]], "relaxed_in": "r²SCAN", "starting_structure": "a calculated one from the Alexandria database"}, "values": {"bulk_modulus_GPa": 133, "shear_modulus_GPa": 47.1, "young_modulus_GPa": 126, "poisson_ratio": 0.34, "elastically_stable": true, "elastic_constants_GPa": {"C11": 219, "C12": 99.3, "C13": 80.1, "C22": 219, "C23": 79.5, "C33": 240, "C44": 40.4, "C55": 41.2, "C66": 59.8, "C15": 26.6, "C25": -27.4, "C35": -0.6, "C46": -27.5}, "density_g_per_cm3": 3.79, "hydrostatic_bulk_modulus_GPa": 133, "bulk_modulus_bounds_GPa": [133, 133], "shear_modulus_bounds_GPa": [38.1, 56.1], "universal_anisotropy_index": 2.4, "bulk_over_shear_modulus": 2.82, "young_moduli_along_x_y_z_GPa": [127, 127, 200], "linear_compressibilities_along_x_y_z_per_TPa": [2.49, 2.56, 2.49], "longitudinal_sound_speed_km_per_s": 7.18, "transverse_sound_speed_km_per_s": 3.53, "mean_sound_speed_km_per_s": 3.96, "debye_temperature_K": 517, "minimum_lattice_thermal_conductivity_W_per_m_K": 1.5}, "ground_state": {"method": "r²SCAN", "program": "dft", "energy_above_hull_meV_per_atom": 94, "magnetic_order": "none"}, "notes_on_the_results": {"notes": ["The crystal is so anisotropic that its polycrystal's shear modulus, and what follows from that, is only a rough guide.", "The remaining notes are on the crystal's structure and ground state.", "Another structure of this formula, one from the Materials Project in space group P-3m1, lies 60 meV per atom below the crystal."]}, "run_times": {"this_property": ["r²SCAN relaxation in a fixed cell for the elastic constants, 8 runs (12 atoms, 135 k-points, 4 steps): 9 to 40 s each on 16 vCPUs, summing to 2.5 min."]}}